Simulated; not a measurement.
{"formula": "Fe2(SeO3)3·H2O", "space_group": "P2_1/c", "property": "orbital make-up of the electronic states", "method": {"name": "r²SCAN+U (U = 2.5 eV on Fe), with Löwdin's projections of the states", "program": "our DFT code", "known_error": "In our tests on eleven compounds of Cr to Ni, VASP's U, which acts on other orbitals than our DFT code's, gave the d states 1 to 9 points more of the valence edge, in one made the lowest empty state another band's, and moved the d states' centre up by up to 0.4 eV and the anion's p down by up to 0.6 in the five where those were compared, while another choice of orbitals often changes a share by 10 to 60% of itself."}, "notes": ["Our DFT code projects the states on free atoms' orbitals, made orthogonal by Löwdin's method, and our own script averages over energy, so counts and shares are approximate.", "A shell's centre is the mean energy of the middle 80% of its filled states, over all its element's atoms, and its marks are the means around their 10% and 90% points. Its count includes its share of the bonds, so a formally empty shell has one too.", "What a shell has below the lowest energy that is counted, as in the 2s bands of N, O and F, is left out, so its count can be short.", "Energies are from the valence-band top, and states are counted down to −12 eV. A shell may have gaps between its marks, so its centre is a mean and needn't be a level. Weight in a distant band can pull a mark far out, and the centre too.", "The U lowers the filled states of the shell that it acts on and raises the empty ones, so these figures depend on its size.", "The shares of the highest filled and the lowest empty state are means over any states that are degenerate with them. Those within 0.3 eV can differ, since a flatter band nearby can outweigh that state.", "The rest of the states lies in shells that aren't named, such as most elements' outer s, or in no orbital, as between the atoms. Most metals' empty p shells aren't projected on, so their neighbours' counts and shares take in part of that weight.", "These states are calculated without spin–orbit coupling, which would split Se 4p.", "The remaining notes are on the crystal's structure and ground state.", "In our tests on oxides, the gap in r²SCAN with a U missed measured ones by 0.5 eV on average, and was about as often too wide as too narrow.", "r²SCAN+U can choose the wrong magnetic order, or give one to a crystal that really has none."], "values": {"filled_shells": {"Fe 3d": {"electrons_per_atom": 5.6, "centre_eV": -5.72, "lower_mark_eV": -7.2, "upper_mark_eV": -1.8}, "H 1s": {"electrons_per_atom": 0.3, "centre_eV": -7.48, "lower_mark_eV": -8.0, "upper_mark_eV": -4.2}, "Se 4p": {"electrons_per_atom": 2.1, "centre_eV": -4.76, "lower_mark_eV": -6.9, "upper_mark_eV": -1.1}, "O 2p": {"electrons_per_atom": 5.0, "centre_eV": -2.91, "lower_mark_eV": -7.0, "upper_mark_eV": -0.6}}, "shares_within_0.3_eV_of_the_valence_band_top_percent": {"O 2p": 76, "Se 4p": 8, "Fe 3d": 6, "the rest": 10}, "shares_within_0.3_eV_of_the_conduction_band_bottom_percent": {"Fe 3d": 88, "O 2p": 7, "Se 4p": 3, "the rest": 2}, "shares_of_the_highest_filled_state_percent": {"O 2p": 75, "Se 4p": 9, "Fe 3d": 4, "the rest": 11}, "shares_of_the_lowest_empty_state_percent": {"Fe 3d": 91, "O 2p": 4, "Se 4p": 3, "the rest": 2}}, "structure": {"cell": {"a": 7.968, "b": 10.013, "c": 12.797, "beta": 117.54}, "sites": [["Fe", "4e", 0.0315, 0.2282, 0.2269], ["Fe", "4e", 0.466, 0.2357, 0.269], ["H", "4e", 0.2664, 0.7379, 0.5121], ["H", "4e", 0.4468, 0.6868, 0.505], ["Se", "4e", 0.1311, 0.1696, 0.0019], ["Se", "4e", 0.1834, 0.5153, 0.1963], ["Se", "4e", 0.33, 0.5538, 0.8288], ["O", "4e", 0.0129, 0.7278, 0.442], ["O", "4e", 0.0767, 0.2194, 0.3915], ["O", "4e", 0.1199, 0.6054, 0.8163], ["O", "4e", 0.1759, 0.6, 0.3098], ["O", "4e", 0.2623, 0.1394, 0.7689], ["O", "4e", 0.2591, 0.1038, 0.2644], ["O", "4e", 0.3356, 0.6398, 0.7164], ["O", "4e", 0.3493, 0.2317, 0.0968], ["O", "4e", 0.387, 0.5705, 0.2013], ["O", "4e", 0.404, 0.7508, 0.5439]], "relaxed_in": "r²SCAN+U (U = 2.5 eV on Fe)", "starting_structure": "a calculated one from the Materials Project"}, "ground_state": {"method": "r²SCAN+U", "program": "our DFT code", "energy_above_hull_meV_per_atom": 0, "magnetic_order": "antiferromagnetic"}, "run_times": {"this_property": ["Our DFT code, r²SCAN+U single point with density of states (68 atoms, 36 k-points, 210-point k-mesh for the density of states, spin-polarised): 35 min on 16 vCPUs (Intel Xeon)."]}}